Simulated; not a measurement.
{"formula": "AuIn2", "space_group": "Fm-3m", "property": "relaxed structure and ground state", "method": {"name": "optB88-vdW", "program": "VASP 6.6.1", "in_general": "The crystal is relaxed with density functional theory in VASP, a plane-wave PAW code, using optB88-vdW, a nonlocal van der Waals functional, with spin. DFT starts from a learned potential's guess (PET-MAD or PET-OMat) where that lies near the starting structure, and from the starting structure too where the guess goes far. A few collinear magnetic orders are tried wherever a moment survives, and the relaxation keeps the starting symmetry unless such an order lowers it. All this is at 0 K, for perfectly ordered crystals, without zero-point energy, spin–orbit coupling or a Hubbard U. VASP gives the energies, forces and stresses, and our own optimiser moves the atoms and the cell, with the stress corrected for the finite cutoff."}, "values": {"volume_Å3_per_atom": 24.98, "density_g_per_cm3": 9.45, "formation_energy_eV_per_atom": -0.233, "band_gap_eV": 0.0, "magnetic_order": "none"}, "structure": {"cell": {"a": 6.693}, "sites": [["Au", "4a", 0, 0, 0], ["In", "8c", 0.25, 0.25, 0.25]], "relaxed_in": "optB88-vdW", "starting_structure": "a measured one from the Crystallography Open Database", "before_relaxation": {"space_group": "Fm-3m", "cell": {"a": 6.502}, "sites": [["Au", "4a", 0, 0, 0], ["In", "8c", 0.25, 0.25, 0.25]]}}, "measured": ["Measured at an unlisted temperature: a = 6.502 Å (Wyckoff, Crystal Structures, volume 1, 1963; COD 9009001). The relaxed volume is 9.1% larger."], "notes_on_the_results": {"notes": ["Relaxed AuIn₂: space group Fm-3m, 3 atoms in the primitive cell, 24.98 Å³ per atom, 9.45 g/cm³", "Neighbours: Au has 8 In at 2.90 Å [cube]. In has 4 Au at 2.90 Å and 6 In at 3.35 Å.", "Formation energy: −0.233 eV per atom, from fcc Au (space group Fm-3m) and tetragonal In (space group I4/mmm).", "Magnetism: no moments. No lower state came from starting with parallel spins.", "Band gap (optB88-vdW): none, so it is a metal. The density of states at the Fermi level, averaged over about 0.1 eV, is 0.35 per eV per atom."]}, "run_times": {"this_calculation": ["VASP, optB88-vdW single point, 3 runs (3 atoms, light settings): from 25 s (4×4×4 k-mesh, spin-polarised) to 47 s (7×7×7 k-mesh, spin-polarised) on 16 vCPUs (AMD EPYC), summing to 99 s.", "The learned potential PET-OMat, finite-difference Hessian to precondition DFT's relaxation, 2 runs (3 atoms): 11 to 14 s each on 4 vCPUs (Intel Xeon).", "VASP, optB88-vdW relaxation, 2 runs (3 atoms, 3 steps): 71 s (7×7×7 k-mesh) and 76 s (11×11×11 k-mesh) on 16 vCPUs (AMD EPYC).", "VASP, optB88-vdW single point with band energies (3 atoms, 9×9×9 k-mesh, bands at 68 k-points): 58 s on 16 vCPUs (AMD EPYC).", "Together these used 83 vCPU-minutes."]}}